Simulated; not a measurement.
{"formula": "VMo4Cr", "space_group": "P4/mmm", "property": "relaxed structure and formation energy", "method": {"name": "r²SCAN", "program": "dft", "known_error": "On alloys and other crystals with few anions or none in our tests, it missed measured formation enthalpies by 0.05 eV per atom and volumes by 1.5% on average. Its competing phases and elements may have used any of our builds. Put on one zero, their energies agreed within 0.13 meV per atom in nine of ten, but about one magnetic run in fifty ended in another state."}, "notes": ["A learned potential took the relaxation's first steps, and DFT finished it. No distortion of lower symmetry was looked for, except any that an order of spins or orbitals brings, so the crystal may be unstable against one.", "The hull is built from a list of measured and predicted phases of these elements, in the same method. Most of those were relaxed by a learned potential and then loosely by DFT, which in a few left the potential's cell as it was.", "In our tests the cohesive energies of 22 transition metals missed by 0.4 eV per atom on average, and a compound carries its elements' errors in proportion.", "The states at the Fermi level are averaged over about 0.1 eV.", "A label such as Mo1 counts that element's sites, in the structure's order.", "The formation energy is relative to bcc V, bcc Mo and antiferromagnetic bcc Cr.", "Our list of phases has no other structure of this formula, so none was compared.", "r²SCAN puts the magnetic metals Cr, Fe and Co too low in energy beside many of their compounds, so one that has been made can seem unstable, most of all where that element is among its competing phases. In our tests, the formation energies of CoSb, Co₂P, Zr₂Co, HfCo₂, FeGe, FeSi and Cr₃Si lay about 0.1 to 0.2 eV per atom above measured ones, but those of Pt's alloys with Cr or Fe (CrPt₃, FePt, FePt₃ and Fe₃Pt) lay about as far below."], "values": {"formation_energy_eV_per_atom": 0.011, "energy_above_hull_meV_per_atom": 86, "cohesive_energy_eV_per_atom": 5.1, "band_gap_eV": 0.0, "states_at_fermi_level_per_eV_per_atom": 0.56, "unenhanced_sommerfeld_coefficient_mJ_per_K2_per_mol_of_atoms": 1.31, "density_g_per_cm3": 9.27, "volume_Å3_per_atom": 14.53, "magnetic_order": "none", "list_of_orders": [{"order": "spins opposed in all of the Cr–Mo1 pairs at 2.64 Å (0.2 μB on Mo and 0.6 μB on Cr)", "energy_meV_per_magnetic_atom": -1.7}, {"order": "no moments", "energy_meV_per_magnetic_atom": 0}], "dimensions_of_bonding": 3, "is_polar": false, "nearest_neighbours_Å": {"Mo–Cr": 2.64, "V–Mo": 2.66}, "neighbours": {"V": "10 Mo (8 at 2.66 and 2 at 3.12 Å) and 4 V at 3.08 Å", "Mo1": "4 Cr at 2.64 Å, 9 Mo (4 at 2.69, 1 at 2.98 and 4 at 3.08 Å) and 1 V at 3.12 Å", "Mo2": "4 V at 2.66 Å, 9 Mo (4 at 2.69, 1 at 3.07 and 4 at 3.08 Å) and 1 Cr at 3.07 Å", "Cr": "10 Mo (8 at 2.64 and 2 at 3.07 Å) and 4 Cr at 3.08 Å"}, "lowest_mixture_of_other_formulas": [{"formula": "V2Mo7", "space_group": "P-3m1", "share_of_atoms": 0.5, "formation_energy_eV_per_atom": -0.098, "structure_is_by_analogy": true}, {"formula": "VMo5", "space_group": "Cmmm", "share_of_atoms": 0.333, "formation_energy_eV_per_atom": -0.078, "structure_is_from": "Alexandria"}, {"formula": "Cr", "share_of_atoms": 0.167}], "energy_above_that_mixture_meV_per_atom": 86}, "structure": {"cell": {"a": 3.076, "c": 9.216}, "sites": [["V", "1a", 0, 0, 0], ["Mo", "2g", 0, 0, 0.3382], ["Mo", "2h", 0.5, 0.5, 0.1664], ["Cr", "1d", 0.5, 0.5, 0.5]], "relaxed_in": "r²SCAN", "before_relaxation": {"source": "a calculated one from the Alexandria database", "space_group": "P4/mmm", "cell": {"a": 3.088, "c": 9.3}, "sites": [["V", "1a", 0, 0, 0], ["Mo", "2g", 0, 0, 0.3382], ["Mo", "2h", 0.5, 0.5, 0.1661], ["Cr", "1d", 0.5, 0.5, 0.5]]}}, "notes_on_the_results": {"notes": ["No state is clearly lower than this one, of those found from 12 collinear starts. The list's distances and energies, per Cr, are from rougher runs with fewer k-points, on the structure relaxed from parallel spins. With the two compared states relaxed and with the full k-points, the best magnetic state is antiferromagnetic, with moments of up to 0.6 μB, and lies −0.1 meV per Cr higher."]}, "run_times": {"relaxation_and_ground_state": ["The learned potential PET-OMat, first guess at the structure, which DFT may not use (6 atoms): 9 s on 4 vCPUs (AMD EPYC).", "r²SCAN single point, 16 runs: from 7 s (6 atoms, 384 k-points, light settings) to 51 s (12 atoms, 200 k-points, spin-polarised, light settings) on 4 vCPUs (AMD EPYC), summing to 5.0 min.", "r²SCAN single point, 3 runs (spin-polarised): from 21 s (12 atoms, 512 k-points) to 27 s (24 atoms, 96 k-points, light settings) on 16 vCPUs (AMD EPYC), summing to 70 s.", "r²SCAN relaxation, 8 runs: from 8 s (6 atoms, 1,024 k-points, 4 steps) to 69 s (12 atoms, 192 k-points, spin-polarised, 12 steps) on 16 vCPUs (AMD EPYC), summing to 3.7 min.", "r²SCAN single point, 4 runs (spin-polarised, light settings): from 27 s (6 atoms, 324 k-points) to 56 s (12 atoms, 192 k-points) on 4 vCPUs (AMD EPYC), summing to 2.4 min.", "r²SCAN single point with band energies (6 atoms, 486 k-points, bands at 234 k-points): 14 s on 4 vCPUs (AMD EPYC).", "Together these used 1.8 vCPU-hours."]}}